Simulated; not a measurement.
{"series": "Se on Sb in InSb", "what_changes": "the dopant's concentration, and with it the shape of its ordered array", "about": "These values are gathered from the members' own records, and the series may have further members that aren't given here. A pair of members is compared in the methods that have both. The methods disagree on it if two put it in opposite orders, each by more than any stated margin, and it's otherwise too close to tell if one is within that margin. Signs are counted likewise. A percentage is null where the mean size is within the margin. Agreement between methods doesn't show that they're right.", "quantities": [{"quantity": "free electrons for each dopant, with holes negative", "methods_and_checks": ["Plane-wave PAW calculations in VASP 6.6.1 (our patched build) of ordered supercells with the undoped lattice, on r²SCAN's structures (with rVV10 in a layered host), with no spin–orbit coupling. Our own script unfolds their bands onto the host's."], "members": [{"member": "1.56% of the Sb sites (2.3×10²⁰ cm⁻³)", "note": "In r²SCAN, TASK and LAK its effect on the Fermi level is uncertain.", "r²SCAN": 1.0, "TASK": 1.0, "LAK": 1.0}, {"member": "3.12% of the Sb sites (4.5×10²⁰ cm⁻³)", "note": "In HSE06, r²SCAN, TASK and LAK its effect on the Fermi level is uncertain. In r²SCAN the gap is inverted.", "HSE06": 1.0, "r²SCAN": 1.0, "TASK": 1.0, "LAK": 1.0}, {"member": "6.25% of the Sb sites (9.0×10²⁰ cm⁻³)", "note": "In HSE06, r²SCAN, TASK and LAK its effect on the Fermi level is uncertain. In r²SCAN the gap is inverted.", "HSE06": 1.0, "r²SCAN": 1.0, "TASK": 1.0, "LAK": 1.0}], "agreement": {"margin": 0.15, "all methods": {"on_each_member's_sign": {"agree": 3, "disagree": 0}, "on_each_pair's_order": {"agree": 0, "disagree": 0, "too_close_to_tell": 3}}, "TASK against r²SCAN": {"on_each_member's_sign": {"agree": 3, "disagree": 0}, "on_each_pair's_order": {"agree": 0, "disagree": 0, "too_close_to_tell": 3}, "mean_difference": 0.0, "mean_absolute_difference_as_percent_of_the_mean_size": 0.0, "mean_absolute_difference_in_changes_between_members_as_percent_of_their_mean_size": null}, "LAK against r²SCAN": {"on_each_member's_sign": {"agree": 3, "disagree": 0}, "on_each_pair's_order": {"agree": 0, "disagree": 0, "too_close_to_tell": 3}, "mean_difference": 0.0, "mean_absolute_difference_as_percent_of_the_mean_size": 0.0, "mean_absolute_difference_in_changes_between_members_as_percent_of_their_mean_size": null}, "HSE06 against r²SCAN": {"on_each_member's_sign": {"agree": 2, "disagree": 0}, "on_each_pair's_order": {"agree": 0, "disagree": 0, "too_close_to_tell": 1}, "mean_difference": 0.0, "mean_absolute_difference_as_percent_of_the_mean_size": 0.0, "mean_absolute_difference_in_changes_between_members_as_percent_of_their_mean_size": null}}}, {"quantity": "the change in the gap between the host's band edges, at the undoped lattice, in eV", "methods_and_checks": ["Plane-wave PAW calculations in VASP 6.6.1 (our patched build) of ordered supercells with the undoped lattice, on r²SCAN's structures (with rVV10 in a layered host), with no spin–orbit coupling. Our own script unfolds their bands onto the host's. None of these functionals has the carriers' dynamical screening, which narrows a real doped crystal's gap, and only the hybrid has part of their exchange. The gap's narrowing by carriers missed our check: for Si in β-Ga₂O₃ and Zn in GaAs, HSE06 gave only about 12% of that inferred from measurements, and the meta-GGAs about 5%. For 11 isovalent dopants in tetrahedral hosts and In₂O₃, HSE06's change of gap, with the lattice free, always had the measured sign, and a median error of 0.02 eV, or 18% (15 to 34% in the meta-GGAs). It missed our check on the differences between one host's dopants. The array's shape matters. For 147 dopants in two shapes of cell, scaled to one concentration, r²SCAN's change of gap differed by a median of 0.012 eV (28% of it), and for one in ten by over 0.04 eV, or more than its own size. The edges are the host's own, at Γ and at Γ, and each is the mean of any states that the dopant splits, at one k-point of the cell. Its own states, a split-off one or another valley may lie further into the gap."], "members": [{"member": "1.56% of the Sb sites (2.3×10²⁰ cm⁻³)", "note": "In r²SCAN, TASK and LAK its effect on the Fermi level is uncertain.", "r²SCAN": -0.069, "TASK": -0.066, "LAK": -0.077}, {"member": "3.12% of the Sb sites (4.5×10²⁰ cm⁻³)", "note": "In HSE06, r²SCAN, TASK and LAK its effect on the Fermi level is uncertain. In r²SCAN the gap is inverted.", "HSE06": -0.127, "r²SCAN": -0.106, "TASK": -0.101, "LAK": -0.114}, {"member": "6.25% of the Sb sites (9.0×10²⁰ cm⁻³)", "note": "In HSE06, r²SCAN, TASK and LAK its effect on the Fermi level is uncertain. In r²SCAN the gap is inverted.", "HSE06": -0.199, "r²SCAN": -0.157, "TASK": -0.153, "LAK": -0.163}], "agreement": {"margin": 0.01, "all methods": {"on_each_member's_sign": {"agree": 3, "disagree": 0}, "on_each_pair's_order": {"agree": 3, "disagree": 0}}, "TASK against r²SCAN": {"on_each_member's_sign": {"agree": 3, "disagree": 0}, "on_each_pair's_order": {"agree": 3, "disagree": 0}, "mean_difference": 0.004, "mean_absolute_difference_as_percent_of_the_mean_size": 3.6, "mean_absolute_difference_in_changes_between_members_as_percent_of_their_mean_size": 2.3}, "LAK against r²SCAN": {"on_each_member's_sign": {"agree": 3, "disagree": 0}, "on_each_pair's_order": {"agree": 3, "disagree": 0}, "mean_difference": -0.00733, "mean_absolute_difference_as_percent_of_the_mean_size": 6.6, "mean_absolute_difference_in_changes_between_members_as_percent_of_their_mean_size": 2.3}, "HSE06 against r²SCAN": {"on_each_member's_sign": {"agree": 2, "disagree": 0}, "on_each_pair's_order": {"agree": 1, "disagree": 0}, "mean_difference": -0.0315, "mean_absolute_difference_as_percent_of_the_mean_size": 24.0, "mean_absolute_difference_in_changes_between_members_as_percent_of_their_mean_size": 41.2}}}, {"quantity": "the Fermi level's depth into the conduction band, in eV", "methods_and_checks": ["Plane-wave PAW calculations in VASP 6.6.1 (our patched build) of ordered supercells with the undoped lattice, on r²SCAN's structures (with rVV10 in a layered host), with no spin–orbit coupling. Our own script unfolds their bands onto the host's. The rise of the absorption edge, or of the Fermi level over the valence edge, missed our check: for 10 donors in oxides and GaN, HSE06's was always above the measured one, by a median of 0.24 eV, or 82%, and the meta-GGAs' by 0.23 to 0.29 eV. It had the right order in 39 of the 41 pairs of one lab's samples that differ by over 0.05 eV. Between two shapes of cell, for 120 donors and acceptors in r²SCAN, the dopant's effect on the Fermi level differed by a median of 0.006 eV (2% of its depth), and for one in ten by over 0.04 eV (9%). Its effect on the mass differed by under 4% of the mass for nine in ten."], "members": [{"member": "1.56% of the Sb sites (2.3×10²⁰ cm⁻³)", "note": "In r²SCAN, TASK and LAK its effect on the Fermi level is uncertain.", "r²SCAN": 0.895, "TASK": 0.948, "LAK": 0.821}, {"member": "3.12% of the Sb sites (4.5×10²⁰ cm⁻³)", "note": "In HSE06, r²SCAN, TASK and LAK its effect on the Fermi level is uncertain. In r²SCAN the gap is inverted.", "HSE06": 1.076, "r²SCAN": 1.032, "TASK": 1.061, "LAK": 0.959}, {"member": "6.25% of the Sb sites (9.0×10²⁰ cm⁻³)", "note": "In HSE06, r²SCAN, TASK and LAK its effect on the Fermi level is uncertain. In r²SCAN the gap is inverted.", "HSE06": 1.198, "r²SCAN": 1.143, "TASK": 1.175, "LAK": 1.064}], "agreement": {"margin": 0.03, "all methods": {"on_each_member's_sign": {"agree": 3, "disagree": 0}, "on_each_pair's_order": {"agree": 3, "disagree": 0}}, "TASK against r²SCAN": {"on_each_member's_sign": {"agree": 3, "disagree": 0}, "on_each_pair's_order": {"agree": 3, "disagree": 0}, "mean_difference": 0.038, "mean_absolute_difference_as_percent_of_the_mean_size": 3.7, "mean_absolute_difference_in_changes_between_members_as_percent_of_their_mean_size": 9.7}, "LAK against r²SCAN": {"on_each_member's_sign": {"agree": 3, "disagree": 0}, "on_each_pair's_order": {"agree": 3, "disagree": 0}, "mean_difference": -0.0753, "mean_absolute_difference_as_percent_of_the_mean_size": 7.4, "mean_absolute_difference_in_changes_between_members_as_percent_of_their_mean_size": 2.4}, "HSE06 against r²SCAN": {"on_each_member's_sign": {"agree": 2, "disagree": 0}, "on_each_pair's_order": {"agree": 1, "disagree": 0}, "mean_difference": 0.0495, "mean_absolute_difference_as_percent_of_the_mean_size": 4.6, "mean_absolute_difference_in_changes_between_members_as_percent_of_their_mean_size": 9.9}}}, {"quantity": "the electrons' optical mass, in free electron masses", "methods_and_checks": ["Plane-wave PAW calculations in VASP 6.6.1 (our patched build) of ordered supercells with the undoped lattice, on r²SCAN's structures (with rVV10 in a layered host), with no spin–orbit coupling. Our own script unfolds their bands onto the host's. The masses missed our check against measured plasma energies: for 10 pairs of host and dopant, HSE06's median error was 32%, and the meta-GGAs' 19 to 34%. In HSE06, Mo in In₂O₃ got no mass, and counts as a miss. P in Ge was within 1%, Sn in In₂O₃ about 10% too light, C in GaAs 45% too heavy, and Nb in SrTiO₃ 65% too light. Two labs' masses for Al in ZnO themselves differ by a factor of 1.8. Between two shapes of cell, for 120 donors and acceptors in r²SCAN, the dopant's effect on the Fermi level differed by a median of 0.006 eV (2% of its depth), and for one in ten by over 0.04 eV (9%). Its effect on the mass differed by under 4% of the mass for nine in ten."], "members": [{"member": "1.56% of the Sb sites (2.3×10²⁰ cm⁻³)", "note": "In r²SCAN, TASK and LAK its effect on the Fermi level is uncertain.", "r²SCAN": 0.161, "TASK": 0.177, "LAK": 0.165}, {"member": "3.12% of the Sb sites (4.5×10²⁰ cm⁻³)", "note": "In HSE06, r²SCAN, TASK and LAK its effect on the Fermi level is uncertain. In r²SCAN the gap is inverted.", "HSE06": 0.17, "r²SCAN": 0.174, "TASK": 0.208, "LAK": 0.178}, {"member": "6.25% of the Sb sites (9.0×10²⁰ cm⁻³)", "note": "In HSE06, r²SCAN, TASK and LAK its effect on the Fermi level is uncertain. In r²SCAN the gap is inverted.", "HSE06": 0.212, "r²SCAN": 0.217, "TASK": 0.227, "LAK": 0.223}], "agreement": {"margin": 0.02, "all methods": {"on_each_member's_sign": {"agree": 3, "disagree": 0}, "on_each_pair's_order": {"agree": 1, "disagree": 0, "too_close_to_tell": 2}}, "TASK against r²SCAN": {"on_each_member's_sign": {"agree": 3, "disagree": 0}, "on_each_pair's_order": {"agree": 1, "disagree": 0, "too_close_to_tell": 2}, "mean_difference": 0.02, "mean_absolute_difference_as_percent_of_the_mean_size": 10.9, "mean_absolute_difference_in_changes_between_members_as_percent_of_their_mean_size": 42.9}, "LAK against r²SCAN": {"on_each_member's_sign": {"agree": 3, "disagree": 0}, "on_each_pair's_order": {"agree": 2, "disagree": 0, "too_close_to_tell": 1}, "mean_difference": 0.00467, "mean_absolute_difference_as_percent_of_the_mean_size": 2.5, "mean_absolute_difference_in_changes_between_members_as_percent_of_their_mean_size": 3.6}, "HSE06 against r²SCAN": {"on_each_member's_sign": {"agree": 2, "disagree": 0}, "on_each_pair's_order": {"agree": 1, "disagree": 0}, "mean_difference": -0.0045, "mean_absolute_difference_as_percent_of_the_mean_size": 2.3, "mean_absolute_difference_in_changes_between_members_as_percent_of_their_mean_size": 2.3}}}, {"quantity": "the electrons' optical mass over that of the undoped host's rigid bands with as many, less one, in %"}, {"quantity": "the rise of the vertical absorption edge with electrons, at the undoped lattice, in eV", "methods_and_checks": ["Plane-wave PAW calculations in VASP 6.6.1 (our patched build) of ordered supercells with the undoped lattice, on r²SCAN's structures (with rVV10 in a layered host), with no spin–orbit coupling. Our own script unfolds their bands onto the host's. None of these functionals has the carriers' dynamical screening, which narrows a real doped crystal's gap, and only the hybrid has part of their exchange. The rise of the absorption edge, or of the Fermi level over the valence edge, missed our check: for 10 donors in oxides and GaN, HSE06's was always above the measured one, by a median of 0.24 eV, or 82%, and the meta-GGAs' by 0.23 to 0.29 eV. It had the right order in 39 of the 41 pairs of one lab's samples that differ by over 0.05 eV."], "members": [{"member": "1.56% of the Sb sites (2.3×10²⁰ cm⁻³)", "note": "In r²SCAN, TASK and LAK its effect on the Fermi level is uncertain.", "r²SCAN": 0.861, "TASK": 0.933, "LAK": 0.78}, {"member": "3.12% of the Sb sites (4.5×10²⁰ cm⁻³)", "note": "In HSE06, r²SCAN, TASK and LAK its effect on the Fermi level is uncertain. In r²SCAN the gap is inverted.", "HSE06": 1.002, "r²SCAN": 0.972, "TASK": 1.026, "LAK": 0.891}, {"member": "6.25% of the Sb sites (9.0×10²⁰ cm⁻³)", "note": "In HSE06, r²SCAN, TASK and LAK its effect on the Fermi level is uncertain. In r²SCAN the gap is inverted.", "HSE06": 1.072, "r²SCAN": 1.052, "TASK": 1.111, "LAK": 0.966}], "agreement": {"margin": 0.03, "all methods": {"on_each_member's_sign": {"agree": 3, "disagree": 0}, "on_each_pair's_order": {"agree": 3, "disagree": 0}}, "TASK against r²SCAN": {"on_each_member's_sign": {"agree": 3, "disagree": 0}, "on_each_pair's_order": {"agree": 3, "disagree": 0}, "mean_difference": 0.0617, "mean_absolute_difference_as_percent_of_the_mean_size": 6.4, "mean_absolute_difference_in_changes_between_members_as_percent_of_their_mean_size": 9.4}, "LAK against r²SCAN": {"on_each_member's_sign": {"agree": 3, "disagree": 0}, "on_each_pair's_order": {"agree": 3, "disagree": 0}, "mean_difference": -0.0827, "mean_absolute_difference_as_percent_of_the_mean_size": 8.6, "mean_absolute_difference_in_changes_between_members_as_percent_of_their_mean_size": 2.6}, "HSE06 against r²SCAN": {"on_each_member's_sign": {"agree": 2, "disagree": 0}, "on_each_pair's_order": {"agree": 1, "disagree": 0}, "mean_difference": 0.025, "mean_absolute_difference_as_percent_of_the_mean_size": 2.5, "mean_absolute_difference_in_changes_between_members_as_percent_of_their_mean_size": 12.5}}}, {"quantity": "the change in the gap once the lattice is free, in eV", "methods_and_checks": ["Plane-wave PAW calculations in VASP 6.6.1 (our patched build) of ordered supercells with the undoped lattice, on r²SCAN's structures (with rVV10 in a layered host), with no spin–orbit coupling. Our own script unfolds their bands onto the host's. None of these functionals has the carriers' dynamical screening, which narrows a real doped crystal's gap, and only the hybrid has part of their exchange. The gap's narrowing by carriers missed our check: for Si in β-Ga₂O₃ and Zn in GaAs, HSE06 gave only about 12% of that inferred from measurements, and the meta-GGAs about 5%. For 11 isovalent dopants in tetrahedral hosts and In₂O₃, HSE06's change of gap, with the lattice free, always had the measured sign, and a median error of 0.02 eV, or 18% (15 to 34% in the meta-GGAs). It missed our check on the differences between one host's dopants. The array's shape matters. For 147 dopants in two shapes of cell, scaled to one concentration, r²SCAN's change of gap differed by a median of 0.012 eV (28% of it), and for one in ten by over 0.04 eV, or more than its own size. The edges are the host's own, at Γ and at Γ, and each is the mean of any states that the dopant splits, at one k-point of the cell. Its own states, a split-off one or another valley may lie further into the gap. To that is added the undoped host's change of gap, in r²SCAN, under the strain that would free the doped cell."], "members": [{"member": "3.12% of the Sb sites (4.5×10²⁰ cm⁻³)", "note": "In HSE06, r²SCAN, TASK and LAK its effect on the Fermi level is uncertain. In r²SCAN the gap is inverted.", "HSE06": -0.128, "r²SCAN": -0.107, "TASK": -0.102, "LAK": -0.115}, {"member": "6.25% of the Sb sites (9.0×10²⁰ cm⁻³)", "note": "In HSE06, r²SCAN, TASK and LAK its effect on the Fermi level is uncertain. In r²SCAN the gap is inverted.", "HSE06": -0.197, "r²SCAN": -0.155, "TASK": -0.151, "LAK": -0.162}], "agreement": {"margin": 0.01, "all methods": {"on_each_member's_sign": {"agree": 2, "disagree": 0}, "on_each_pair's_order": {"agree": 1, "disagree": 0}}, "r²SCAN against HSE06": {"on_each_member's_sign": {"agree": 2, "disagree": 0}, "on_each_pair's_order": {"agree": 1, "disagree": 0}, "mean_difference": 0.0315, "mean_absolute_difference_as_percent_of_the_mean_size": 19.4, "mean_absolute_difference_in_changes_between_members_as_percent_of_their_mean_size": 30.4}, "TASK against HSE06": {"on_each_member's_sign": {"agree": 2, "disagree": 0}, "on_each_pair's_order": {"agree": 1, "disagree": 0}, "mean_difference": 0.036, "mean_absolute_difference_as_percent_of_the_mean_size": 22.2, "mean_absolute_difference_in_changes_between_members_as_percent_of_their_mean_size": 29.0}, "LAK against HSE06": {"on_each_member's_sign": {"agree": 2, "disagree": 0}, "on_each_pair's_order": {"agree": 1, "disagree": 0}, "mean_difference": 0.024, "mean_absolute_difference_as_percent_of_the_mean_size": 14.8, "mean_absolute_difference_in_changes_between_members_as_percent_of_their_mean_size": 31.9}}}, {"quantity": "the lattice's mean linear strain over the dopants' density, in Å³", "methods_and_checks": ["r²SCAN in VASP 6.6.1 (our patched build): the stress of an ordered supercell, relaxed at the undoped lattice, over the host's stiffness. Against measured lattices, for 17 dopants in Si, Ge, diamond, GaAs, GaSb and two oxides, the median error in the strain over the dopants' density was 0.25 Å³, or 9%, with every sign right, which passed our check. In those oxides, Nb's in SrTiO₃ was 1% too large, and Sn's in In₂O₃ 37% too small. It has no layered host. "], "members": [{"member": "3.12% of the Sb sites (4.5×10²⁰ cm⁻³)", "note": "In HSE06, r²SCAN, TASK and LAK its effect on the Fermi level is uncertain. In r²SCAN the gap is inverted.", "r²SCAN": 0.11}, {"member": "6.25% of the Sb sites (9.0×10²⁰ cm⁻³)", "note": "In HSE06, r²SCAN, TASK and LAK its effect on the Fermi level is uncertain. In r²SCAN the gap is inverted.", "r²SCAN": -0.09}]}]}